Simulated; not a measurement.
{"formula": "YNi2Al3", "space_group": "Cmcm", "property": "relaxed structure and formation energy", "method": {"name": "r²SCAN", "program": "dft", "known_error": "On alloys and other crystals with few anions or none in our tests, it missed measured formation enthalpies by 0.05 eV per atom and volumes by 1.5% on average. Its competing phases and elements may have used any of our builds. Put on one zero, their energies agreed within 0.13 meV per atom in nine of ten, but about one magnetic run in fifty ended in another state."}, "notes": ["A learned potential took the relaxation's first steps, and DFT finished it. No distortion of lower symmetry was looked for, except any that an order of spins or orbitals brings, so the crystal may be unstable against one.", "The hull is built from a list of measured and predicted phases of these elements, in the same method. Most of those were relaxed by a learned potential and then loosely by DFT, which in a few left the potential's cell as it was.", "In our tests the cohesive energies of 22 transition metals missed by 0.4 eV per atom on average, and a compound carries its elements' errors in proportion.", "The states at the Fermi level are averaged over about 0.1 eV.", "A label such as Al1 counts that element's sites, in the structure's order.", "The formation energy is relative to hcp Y (ferromagnetic in r²SCAN, unlike the real metal; the moments lower that metal by about 40 meV per Y atom), ferromagnetic fcc Ni and fcc Al."], "values": {"formation_energy_eV_per_atom": -0.641, "energy_above_hull_meV_per_atom": 45, "cohesive_energy_eV_per_atom": 4.67, "band_gap_eV": 0.0, "states_at_fermi_level_per_eV_per_atom": 0.42, "unenhanced_sommerfeld_coefficient_mJ_per_K2_per_mol_of_atoms": 1.0, "density_g_per_cm3": 4.99, "volume_Å3_per_atom": 15.95, "magnetic_order": "none", "dimensions_of_bonding": 3, "is_polar": false, "nearest_neighbours_Å": {"Ni–Al": 2.35, "Y–Al": 3.06}, "neighbours": {"Y": "11 Al at 3.06 to 3.47 Å, 4 Ni at 3.33 Å and 2 Y at 3.51 Å", "Ni": "6 Al (2 at 2.35, 2 at 2.41 and 2 at 2.52 Å), 2 Ni at 2.54 Å and 2 Y at 3.33 Å", "Al1": "4 Ni at 2.41 Å, 4 Al (2 at 2.57 and 2 at 2.65 Å) and 3 Y (1 at 3.06 and 2 at 3.42 Å)", "Al2": "4 Ni (2 at 2.35 and 2 at 2.52 Å), 3 Al (1 at 2.57 and 2 at 2.82 Å) and 4 Y (1 at 3.14, 2 at 3.18 and 1 at 3.47 Å)"}, "lowest_mixture_of_other_formulas": [{"formula": "YNiAl2", "space_group": "Cmcm", "share_of_atoms": 0.667, "formation_energy_eV_per_atom": -0.681, "structure_is_from": "the Materials Project"}, {"formula": "NiAl", "space_group": "Pm-3m", "share_of_atoms": 0.333, "formation_energy_eV_per_atom": -0.676, "structure_is_from": "the Materials Project"}], "energy_above_that_mixture_meV_per_atom": 38}, "structure": {"cell": {"a": 9.688, "b": 7.781, "c": 5.077}, "sites": [["Y", "4c", 0, 0.1562, 0.25], ["Ni", "8e", 0.2925, 0, 0], ["Al", "4c", 0, 0.5495, 0.25], ["Al", "8g", 0.1911, 0.7789, 0.25]], "relaxed_in": "r²SCAN", "before_relaxation": {"source": "a calculated one from the Alexandria database", "space_group": "Cmcm", "cell": {"a": 9.72, "b": 7.84, "c": 5.123}, "sites": [["Y", "4c", 0, 0.1554, 0.25], ["Ni", "8e", 0.2912, 0, 0], ["Al", "4c", 0, 0.5478, 0.25], ["Al", "8g", 0.1891, 0.7789, 0.25]]}}, "notes_on_the_results": {"notes": ["The crystal lies 45 meV per atom above another structure of this formula, one from the Materials Project in space group P6/mmm. That structure has a formation energy of −0.686 eV per atom and 15.7 Å³ per atom, and is listed with 18 atoms in its primitive cell. On its own mesh of k-points, that structure's gap is zero in r²SCAN.", "The relaxed crystal is itself among the listed phases, one built by analogy with a form of LaNi₂Al₃.", "No lower state came from starting with parallel or opposed spins."]}, "run_times": {"relaxation_and_ground_state": ["The learned potential PET-OMat, first guess at the structure, which DFT may not use (12 atoms): 9 s on 4 vCPUs (Intel Xeon).", "r²SCAN single point, 8 runs (12 atoms): from 5 s (180 k-points, light settings) to 31 s (180 k-points, spin-polarised, light settings) on 4 vCPUs, summing to 1.7 min.", "r²SCAN single point, 4 runs: from 9 s (12 atoms, 480 k-points) to 28 s (24 atoms, 96 k-points, spin-polarised, light settings) on 16 vCPUs, summing to 58 s.", "r²SCAN relaxation (12 atoms, 192 k-points, 6 steps): 13 s on 16 vCPUs (Intel Xeon).", "r²SCAN single point with band energies (12 atoms, 240 k-points, bands at 222 k-points): 15 s on 16 vCPUs (Intel Xeon).", "Together these used 30 vCPU-minutes."]}}